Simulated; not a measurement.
{"step": "Rh(EtCp)(chd)* → Rh(cyclo[CH2CHCHCHCHCH])(EtCp)* + H*", "covered_by": "H*, 16 in the cell, or 10.2 a nm²", "abbreviations": {"EtCp": "ethylcyclopentadienyl, C7H9", "chd": "1,3-cyclohexadiene, C6H8"}, "face": "Rh(111)", "about": "Part of a network of reactions for the thermal atomic layer deposition of Rh on itself. The slab was cut from the crystal at rev-vdW-DF2's lattice (a = 3.811 Å), and is 6.6 Å thick, with its lowest 50% of atoms held. In rev-vdW-DF2's tests of this slab with Cl, CO and an adatom, a finer k-mesh than the energies' moved an energy of adsorption by up to 0.01 eV (0.6%), a wider cell (where the site was the same) by 0.04 eV (2.1%), and more held layers by 0.06 eV (3.0%), where the percentages are of those energies' mean size. The clean slab has no moment in rev-vdW-DF2, but r²SCAN+rVV10 has a magnetic state that is 3 meV an atom lower, which isn't used.", "method": "Plane-wave PAW DFT in our DFT code. rev-vdW-DF2 made the structures and vibrations, from starts that learned potentials proposed, and r²SCAN+rVV10, optB88-vdW and RPBE are single points on those structures. optB88-vdW is close kin to rev-vdW-DF2, so their agreement shows little. RPBE has no dispersion, so it binds large fragments too weakly, to the slab and to each other. A star marks what is adsorbed. Energies are electronic, with no zero-point energy unless they say so. PET-MAD ran with D3 dispersion. The slab is Rh100, with its lowest 50 atoms held, in a cell of 1.57 nm² by 27.5 Å, with a dipole correction. Its k-mesh is 2×2 shifted for structures and 3×3 for energies, which are extrapolated from a Gaussian smearing of 0.2 eV. Each energy had a search for lower electronic states. rev-vdW-DF2's also tested for a magnet, and the other methods have spin only where it found one. In a bond or a structure the slab's atoms are marked (s) and the layer's (l), and z is from the slab's highest atom under the layer alone. Atoms count as bonded within 1.22 times the sum of their covalent radii plus 0.1 Å, and hollows of different stacking aren't told apart. Wavenumbers are with the slab held still, so by the reduced mass the stretch of a bond to one of its atoms is too low, by up to about half where that atom is much the lighter. The layer is held still too, so the stretch of a heavy atom's bond to one of its light atoms can be several times too low. The layer's copies are spectators, and whatever the equation names is added to them. Every structure has that same count, which stay whole on the slab but are arranged anew, and its energy is taken against the layer alone, as its own search arranged it, which needn't be the lowest way. What is added can squeeze the spectators into the rest of a small cell, which can cost more than on a wide face at this coverage. Only a metal atom that is added, bare or in a complex, may bond to spectators, and not if one of its ligands is their like. Any other bond to one counts as another species, and so as another step. Whether such a layer would form, or last at a process's temperature, isn't tested here. Each reactant and product is at its lowest found, in a cell of its own with the whole layer. But Rh(EtCp)(chd)* was sought by landing the free molecule, so a lower form may lie behind a barrier. A path may pass through such a form, and the values still count from the given one.", "the_layer_alone_in_rev-vdW-DF2": {"copies_by_their_bonds": {"H to 3 Rh": 16}}, "search": "The learned potential PET-MAD began 18 scans and 40 guesses with the bonds half made, tried tops in 64 further arrangements of the spectators, and refined the lowest. DFT tried 3 of its lowest paths, and a lower one may exist. Moves between sites, of the spectators too, are taken to be faster than the step.", "known_errors": ["Against 15 barriers of small molecules on Ru, Rh, Ir and NiAl, derived from measurements (three are those of functionals that match molecular beams, one of them RPBE), the mean absolute error was 0.41 eV (46% of the mean size) in rev-vdW-DF2, 0.50 (55%) in r²SCAN+rVV10, 0.35 (39%) in optB88-vdW and 0.16 (18%) in RPBE. On average rev-vdW-DF2 put the 7 from the gas 0.56 eV (77%) too low, the 5 splittings on the surface 0.29 eV (31%) too low and the 3 recombinations 0.28 eV (22%) too high. In rev-vdW-DF2, 29 differences between them of over 0.2 eV (0.87 on average) were 58% off, and 86% had the right sign. So rev-vdW-DF2 missed our pass mark (0.2 eV and 25%, with differences under 50% off and 85% right in sign). RPBE met it. Trends between faces are barely tested. No measured case had a halogen, a precursor or a large ligand, or was on Mo or a silicide.", "In all 26 whole reactions that were checked against tabulated enthalpies (of metal halides, carbonyls and RuO₄), all four methods put the way from the gaseous precursor to the film too far uphill, by a mean 1.6 to 1.9 eV a molecule (47% to 57% of the mean size). Their spread doesn't show this error, and how it's shared among the steps is unknown.", "That check is of clean faces. Among spectators only two values were checked, water's binding among O on Ru and CO's barrier to burning among O on Rh (with 0.44 of a layer, against the measured 0.5), and the mean absolute error was 0.18 eV (20% of the mean size) in rev-vdW-DF2, 0.33 (37%) in r²SCAN+rVV10, 0.18 (21%) in optB88-vdW and 0.27 (30%) in RPBE. These are too few for a pass.", "A lower arrangement may exist. A fragment that is no step's reactant has seldom had such a start.", "Of 161 random states and tops on covered faces, a search twice as long from another seed found one lower by over 0.1 eV for 29 (18%), by 1.12 eV at most, and only a higher one for 25. It found one for 1 of the 2 that had none.", "In 14 random cases with no spin in the narrower cells, VASP's r²SCAN+rVV10 gave the saddles' heights over their two ends within 0.008 eV of this program's on average (1.0% of their mean size), and 0.04 eV at worst."], "outcome": "The top is a saddle that was converged on DFT's forces, with a negative curvature along its mode. DFT relaxations from its two sides gave the structures before and after it. Those could stop at 0.05 eV/Å, so either may be a shelf and no true minimum.", "top_above_the_reactants_eV": {"covered": {"optB88-vdW": 0.76}, "clean": {"rev-vdW-DF2": 0.77, "r²SCAN+rVV10": 0.81, "optB88-vdW": 0.76, "RPBE": 0.61}}, "top_above_the_free_molecule_eV": {"covered": {"rev-vdW-DF2": -0.58, "r²SCAN+rVV10": -0.94, "optB88-vdW": -0.62, "RPBE": 1.35, "range": "2.29 eV, 262% of their mean size (0.36 eV without RPBE)", "signs": "differ, but only by RPBE's"}, "clean": {"rev-vdW-DF2": -0.73, "r²SCAN+rVV10": -1.1, "optB88-vdW": -0.75, "RPBE": 1.16}}, "rise_of_the_top_from_the_clean_face_eV": {"rev-vdW-DF2": 0.16, "r²SCAN+rVV10": 0.16, "optB88-vdW": 0.14, "RPBE": 0.19, "range": "0.05 eV, 31% of their mean size (0.02 eV without RPBE)", "signs": "agree"}, "rates": {"about": "By transition-state theory, at kT/h over the highest in free energy of the top and the two sides, with no tunnelling, diffusion or count of equivalent paths. Where two fragments meet, a constant is per site, and is to be multiplied by both coverages. The adsorbate's atoms vibrate harmonically on a rigid slab, with imaginary modes and those under 50 cm⁻¹ raised to that, which understates the entropy of what is loosely bound. They leave out the layer's own vibrations and the entropy of its arrangements. The products apart have no energy here, so no rise to them is counted.", "°C": [200, 300, 400], "forward": {"rev-vdW-DF2_zero_point_change_to_the_top_eV": -0.16, "rev-vdW-DF2_prefactor_over_the_top_at_300_°C_per_s": "4.2e+12", "log10_rate_constant_per_s": {"rev-vdW-DF2": [6.7, 7.8, 8.6], "r²SCAN+rVV10": [6.7, 7.8, 8.6], "optB88-vdW": [6.2, 7.3, 8.2], "RPBE": [5.0, 6.4, 7.4], "range": [1.7, 1.4, 1.2], "range_without_RPBE": [0.5, 0.5, 0.4]}}, "from_the_gas": {"about": "Of an ideal gas that is trapped at every collision, and then either leaves or takes this step, on 15 sites a nm². It assumes a free way to where the path begins, which may be a ready hole in the layer, so the real chance may be orders of magnitude lower.", "collisions_per_site_and_s_at_10_Pa": [4900.0, 4400.0, 4100.0], "log10_chance_per_collision_if_the_way_in_is_free": {"rev-vdW-DF2": [0.0, 0.0, -0.1], "r²SCAN+rVV10": [0.0, 0.0, 0.0], "optB88-vdW": [0.0, 0.0, -0.1], "RPBE": [-17.9, -15.5, -13.8], "range": [17.9, 15.5, 13.8], "range_without_RPBE": [0.0, 0.0, 0.1]}}}, "in_rev-vdW-DF2": {"apart": {"Rh(EtCp)(chd)*": "C to 1 Rh (×2)", "H*": "H to 3 Rh"}, "along_the_path": {"before": {"eV_against_the_top_on_the_structures_mesh": -0.52, "parting_C24–H25_Å": 1.13, "bonded": "C to 1 Rh"}, "top": {"eV_against_the_top_on_the_structures_mesh": 0.0, "parting_C24–H25_Å": 1.51, "bonded": "C to 1 Rh (×2); H to 1 Rh"}, "after": {"eV_against_the_top_on_the_structures_mesh": -0.48, "parting_C24–H25_Å": 2.39, "bonded": "C to 1 Rh (×2); H to 3 Rh"}}, "at_the_top": {"bonds_to_the_slab_Å": {"C20–Rh(s)": [2.37], "C24–Rh(s)": [2.42], "H25–Rh(s)": [1.68]}, "own_bonds_Å": {"C2–C6": 1.53, "Rh1–C9": 2.27, "C6–C9": 1.5, "Rh1–C10": 2.25, "C9–C10": 1.43, "Rh1–C12": 2.2, "C10–C12": 1.44, "Rh1–C14": 2.21, "C12–C14": 1.43, "Rh1–C16": 2.2, "C9–C16": 1.44, "C14–C16": 1.44, "Rh1–C18": 2.12, "Rh1–C20": 2.13, "C18–C20": 1.45, "Rh1–C22": 2.19, "C20–C22": 1.45, "C22–C24": 1.47, "C24–C27": 1.53, "Rh1–C30": 2.19, "C18–C30": 1.43, "C27–C30": 1.51}, "bader_charge_e": 0.2, "bader_charges_e": {"Rh1": 0.48, "C2": 0.03, "C6": 0.07, "C9": -0.06, "C10": -0.09, "C12": -0.09, "C14": -0.1, "C16": -0.11, "C18": -0.09, "C20": -0.18, "C22": -0.09, "C24": -0.07, "C27": 0.06, "C30": -0.08}, "work_function_eV": {"the_layer_alone": 5.46, "with_it": 4.18}, "wavenumbers_cm-1": "862i 24 33 40 49 61 69 75 93 125 155 165 218 229 257 290 319 333 352 368 390 425 450 498 504 559 563 580 591 618 760 771 778 792 806 815 836 850 862 873 874 887 889 936 958 965 967 1006 1031 1033 1040 1043 1057 1065 1109 1128 1166 1192 1211 1245 1255 1278 1294 1313 1336 1354 1363 1365 1370 1379 1391 1421 1423 1434 1448 1458 1659 2718 2837 2908 2932 2944 2955 2986 2995 3012 3013 3049 3080 3131 3137 3144 3158", "to_the_nearest_spectators_Å": ["H23–H(l) 2.42", "H23–H(l) 2.48", "H28–H(l) 2.66"], "structure_Å": "Rh1 0.00 0.00 4.41; C2 -2.73 -2.75 3.81; H3 -2.05 -2.45 3.00; H4 -2.32 -3.65 4.29; H5 -3.68 -3.02 3.34; C6 -2.93 -1.62 4.82; H7 -3.61 -1.96 5.62; H8 -3.44 -0.77 4.33; C9 -1.67 -1.11 5.47; C10 -1.49 0.16 6.08; H11 -2.25 0.94 6.15; C12 -0.15 0.25 6.59; H13 0.28 1.09 7.11; C14 0.51 -0.99 6.31; H15 1.53 -1.26 6.59; C16 -0.41 -1.81 5.58; H17 -0.21 -2.81 5.20; C18 -0.19 1.48 2.89; H19 -1.06 2.14 2.90; C20 -0.27 0.16 2.30; H21 -1.26 -0.28 2.05; C22 0.91 -0.66 2.53; H23 0.82 -1.74 2.38; C24 2.26 -0.08 2.46; H25 3.23 -0.01 1.30; H26 2.99 -0.79 2.86; C27 2.36 1.32 3.06; H28 2.73 2.06 2.30; H29 3.11 1.33 3.87; C30 1.02 1.76 3.59; H31 1.03 2.67 4.19; Rh(s) -0.57 -0.03 -0.04; Rh(s) 2.12 -0.03 0.04; H(l) 2.13 -3.16 0.92; H(l) -0.63 -3.14 0.93; H(l) 4.80 3.06 0.97"}}, "notes": ["In RPBE the reactant lies above the free molecule at this structure, so barriers and rates from that state mean little there."], "doubts": ["The barrier to getting through the layer from the gas has no estimate here, and may be what limits this step."], "run_times": ["a search for a fragment's layers with the learned potential PET-MAD (137 atoms): 1,607 s on 16 vCPUs (AMD EPYC).", "anneals by molecular dynamics, and relaxations with a learned potential, and not DFT (116 atoms): 69 s on one shared H100.", "relaxations with a learned potential, and not DFT (116 atoms): 1 s on one shared H100.", "rev-vdW-DF2 relaxation of a slab in our DFT code, 4 runs (116 atoms): 57 to 90 s each on 16 vCPUs (AMD EPYC).", "rev-vdW-DF2 single point on a slab in our DFT code, with a search for lower electronic states, 3 runs (116 atoms): 74 to 1,194 s each on 16 vCPUs (AMD EPYC).", "a search for a fragment's poses with the learned potential PET-MAD (131 atoms): 1,600 s on 16 vCPUs (AMD EPYC).", "a search for a step's saddles with the learned potential PET-MAD, 2 runs (131 to 147 atoms): 2,739 to 3,771 s each on 16 vCPUs (AMD EPYC).", "a search for a fragment's poses among spectators with the learned potential PET-MAD (147 atoms): 482 s on 16 vCPUs (AMD EPYC).", "rev-vdW-DF2 search for a saddle and its ends in our DFT code, with the learned potential PET-MAD choosing the steps (147 atoms): 2,302 s on 16 vCPUs (AMD EPYC).", "r²SCAN+rVV10 single point on a slab in our DFT code, with a search for lower electronic states, 2 runs (116 to 147 atoms): 533 to 1,618 s each on 16 vCPUs (AMD EPYC, Intel Xeon).", "optB88-vdW single point on a slab in our DFT code, with a search for lower electronic states, 2 runs (116 to 147 atoms): 119 to 220 s each on 16 vCPUs (AMD EPYC).", "RPBE single point on a slab in our DFT code, with a search for lower electronic states, 2 runs (116 to 147 atoms): 106 to 121 s each on 16 vCPUs (AMD EPYC).", "a run of our DFT code that needed more memory (147 atoms): 1,199 s on 16 vCPUs (AMD EPYC).", "rev-vdW-DF2 single point on a slab in our DFT code, with a search for lower electronic states (147 atoms): 750 s on 32 vCPUs (Intel Xeon).", "rev-vdW-DF2 force constants of an adsorbate by finite differences in our DFT code, 6 runs (147 atoms): 1,158 to 3,673 s each on 16 vCPUs (AMD EPYC, Intel Xeon)."]}